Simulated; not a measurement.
{"formula": "Sr2Co(SeO3)2Cl2", "space_group": "P2_1/c", "property": "altermagnetism and spin splitting", "method": {"name": "r²SCAN+U (U = 2.3 eV on Co)", "program": "dft", "known_error": "Its classing of a given order agreed with a second analysis for all 137 antiferromagnets in our tests, so it is as sure as the calculated order and structure."}, "notes": ["In the calculated order, spins are opposed in all of the Co–Co pairs at 5.37 Å and in none at 6.45 Å. The real crystal's pattern can be another.", "The remaining notes are on the crystal's structure and ground state.", "In our tests on oxides, the gap in r²SCAN with a U missed measured ones by 0.5 eV on average, and was about as often too wide as too narrow.", "r²SCAN+U can choose the wrong magnetic order, or give one to a crystal that really has none."], "values": {"is_altermagnet": false, "largest_spin_moment_within_a_sphere_μB": 2.62, "best_other_order_less_best_altermagnet_meV_per_magnetic_atom": -2.4}, "structure": {"cell": {"a": 5.371, "b": 6.45, "c": 13.211, "beta": 111.27}, "sites": [["Sr", "4e", 0.2817, 0.201, 0.7666], ["Co", "2a", 0, 0, 0], ["Se", "4e", 0.42, 0.7383, 0.9252], ["Cl", "4e", 0.064, 0.6709, 0.107], ["O", "4e", 0.1261, 0.6235, 0.3794], ["O", "4e", 0.3795, 0.573, 0.8227], ["O", "4e", 0.3838, 0.0785, 0.106]], "relaxed_in": "r²SCAN+U (U = 2.3 eV on Co)", "starting_structure": "a calculated one from the Materials Project"}, "ground_state": {"method": "r²SCAN+U", "program": "dft", "energy_above_hull_meV_per_atom": 0, "magnetic_order": "antiferromagnetic"}, "notes_on_the_results": {"notes": ["It isn't an altermagnet, since a translation takes one spin's atoms to the other's, which makes the two spins' bands the same at every k-point. Of the orders that were searched, the best altermagnet lies 2.4 meV per Co higher. That compares the best order of each sort on the structure and k-points of the search's rougher runs, and so leaves out what each gains by relaxing."]}}